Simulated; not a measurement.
{"formula": "In3SeS3", "space_group": "I-43m", "property": "relaxed structure and formation energy", "method": {"name": "r²SCAN", "program": "dft", "known_error": "On compounds other than oxides and halides in our tests, it missed measured formation enthalpies by 0.06 eV per atom and volumes by 1.6% on average. Its competing phases and elements may have used any of our builds. Put on one zero, their energies agreed within 0.13 meV per atom in nine of ten, but about one magnetic run in fifty ended in another state."}, "notes": ["A learned potential took the relaxation's first steps, and DFT finished it. No distortion of lower symmetry was looked for, except any that an order of spins or orbitals brings, so the crystal may be unstable against one.", "The hull is built from a list of measured and predicted phases of these elements, in the same method. Most of those were relaxed by a learned potential and then loosely by DFT, which in a few left the potential's cell as it was.", "The states at the Fermi level are averaged over about 0.1 eV.", "Our list of phases has no other structure of this formula, so none was compared."], "values": {"formation_energy_eV_per_atom": -0.671, "energy_above_hull_meV_per_atom": 71, "cohesive_energy_eV_per_atom": 3.33, "band_gap_eV": 0.0, "states_at_fermi_level_per_eV_per_atom": 0.27, "unenhanced_sommerfeld_coefficient_mJ_per_K2_per_mol_of_atoms": 0.63, "density_g_per_cm3": 5.3, "volume_Å3_per_atom": 23.27, "magnetic_order": "none", "dimensions_of_bonding": 3, "is_polar": false, "nearest_neighbours_Å": {"In–S": 2.68, "In–Se": 2.68}, "neighbours": {"In": "1 Se at 2.68 Å and 5 S (1 at 2.68, 2 at 2.73 and 2 at 2.74 Å) [InSeS₅ octahedron, angles 86 to 95°]", "Se": "3 In at 2.68 Å", "S": "5 In (1 at 2.68, 2 at 2.73 and 2 at 2.74 Å)"}, "shortest_distances_of_other_pairs_Å": {"In–In": 3.77}, "lowest_mixture_of_other_formulas": [{"formula": "In2S3", "space_group": "I4_1/amd", "share_of_atoms": 0.714, "formation_energy_eV_per_atom": -0.767, "structure_is_from": "the Materials Project"}, {"formula": "InSe", "space_group": "P6_3/mmc", "share_of_atoms": 0.286, "formation_energy_eV_per_atom": -0.682, "structure_is_from": "the Materials Project"}], "energy_above_that_mixture_meV_per_atom": 71}, "structure": {"cell": {"a": 10.923}, "sites": [["In", "24g", 0.1248, 0.1248, 0.3692], ["Se", "8c", 0.1239, 0.1239, 0.1239], ["S", "24g", 0.1255, 0.1255, 0.6147]], "relaxed_in": "r²SCAN", "before_relaxation": {"source": "a calculated one from the Alexandria database", "space_group": "I-43m", "cell": {"a": 11.009}, "sites": [["In", "24g", 0.1248, 0.1248, 0.3693], ["Se", "8c", 0.1228, 0.1228, 0.1228], ["S", "24g", 0.1256, 0.1256, 0.6145]]}}, "notes_on_the_results": {"notes": ["Through its 1 Se and 5 S, In shares edges with 9 In, and corners with 4 In (In–S–In 174°).", "The formation energy is relative to tetragonal In, trigonal Se and orthorhombic S₈.", "No moments survive from a start with parallel spins.", "Its Fermi level lies about 1.2 eV above a gap of about 0.7 eV, with 4 electrons between them for every 28 atoms."]}, "run_times": {"relaxation_and_ground_state": ["The learned potential PET-MAD, first guess at the structure, which DFT may not use (28 atoms): 12 s on 4 vCPUs (AMD EPYC).", "r²SCAN single point, 4 runs (28 atoms): from 13 s (4×4×4 k-mesh, light settings) to 42 s (4×4×4 k-mesh, spin-polarised, light settings) on 4 vCPUs, summing to 1.9 min.", "r²SCAN relaxation (28 atoms, 4×4×4 k-mesh, 5 steps): 3.0 min on 4 vCPUs (AMD EPYC 7R43).", "r²SCAN single point with band energies (28 atoms, 5×5×5 k-mesh, bands at 32 k-points): 32 s on 16 vCPUs (AMD EPYC).", "Together these used 29 vCPU-minutes."]}}